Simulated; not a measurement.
{"formula": "Ba2ScHO3", "space_group": "I4mm", "property": "electric field gradients and quadrupole couplings", "method": {"name": "r²SCAN", "program": "dft", "known_error": "In our tests on 74 crystals, 83 quadrupole couplings of various elements lay typically 10% from the measured ones, and within 25% four times in five, though small ones can be far off."}, "notes": ["The gradients are for atoms at rest. Vzz is the tensor's principal value of largest size. A coupling is the size of eQVzz/h, for the isotope's tabulated quadrupole moment Q (Stone, IAEA, INDC(NDS)-0833, 2021). A site's number counts its element's sites in the structure's order.", "Our tests had no ²H. Where water or a CH₃, NH₃ or NH₄ group turns, a measured coupling is an average, and can be far smaller.", "The remaining notes are on the crystal's structure and ground state.", "The gap in r²SCAN is typically 20 to 30% too narrow, by our tests."], "caution": "The crystal's structure or ground state is in some doubt; see the notes after the results.", "values": {"sites": {"Ba1": {"Vzz_1e21_V_per_m2": 0.27, "asymmetry": 0.0, "isotope": "137Ba", "quadrupole_coupling_size_MHz": 1.53, "highest_NQR_line_MHz": 0.767}, "Ba2": {"Vzz_1e21_V_per_m2": -13.4, "asymmetry": 0.0, "isotope": "137Ba", "quadrupole_coupling_size_MHz": 76.6, "highest_NQR_line_MHz": 38.3}, "Sc": {"Vzz_1e21_V_per_m2": 4.29, "asymmetry": 0.0, "Vzz_axis": "along c (towards a neighbouring O)", "isotope": "45Sc", "quadrupole_coupling_size_MHz": 22.8, "highest_NQR_line_MHz": 4.89}, "O1": {"Vzz_1e21_V_per_m2": -1.76, "asymmetry": 0.0, "isotope": "17O", "quadrupole_coupling_size_MHz": 1.09, "highest_NQR_line_MHz": 0.326}, "O2": {"Vzz_1e21_V_per_m2": 1.34, "asymmetry": 0.24, "isotope": "17O", "quadrupole_coupling_size_MHz": 0.832, "highest_NQR_line_MHz": 0.247}, "H": {"Vzz_1e21_V_per_m2": 0.136, "asymmetry": 0.0, "isotope": "2H", "quadrupole_coupling_size_MHz": 0.0094, "highest_NQR_line_MHz": 0.007}}}, "structure": {"cell": {"a": 4.154, "c": 13.579}, "sites": [["Ba", "2a", 0, 0, 0], ["Ba", "2a", 0, 0, 0.2732], ["Sc", "2a", 0, 0, 0.6243], ["O", "2a", 0, 0, 0.4756], ["O", "4b", 0, 0.5, 0.1433], ["H", "2a", 0, 0, 0.7999]], "relaxed_in": "r²SCAN", "starting_structure": "a calculated one, made by putting other elements into a structure from the Materials Project or the Crystallography Open Database and relaxing it with the learned potential PET-OMat"}, "ground_state": {"method": "r²SCAN", "program": "dft", "energy_above_hull_meV_per_atom": 12, "magnetic_order": "none"}, "notes_on_the_results": {"notes": ["The remaining notes are on the crystal's structure and ground state.", "The crystal lies 12 meV per atom above another structure of this formula, one built by analogy with a form of Ba₂ScO₃F, in space group P4/nmm."]}, "run_times": {"this_property": ["r²SCAN single point with electric field gradients (7 atoms, 400 k-points): 12 s on 4 vCPUs (Intel Xeon)."]}}